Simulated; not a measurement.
{"formula": "Cu2HfSe3", "space_group": "C2/m", "property": "point defect", "of": {"defect": "N on Se's site", "site": ["Se", "4i", 0.0848, 0, 0.8328]}, "method": {"name": "HSE06 supercell at one k-point, with the atoms held where r²SCAN left them after a search in PBEsol, and corrected for its size", "program": "VASP 6.6.1, with our DFT code for the band gap and the permittivities, and pydefect 0.10.1 for the correction"}, "notes": ["Only the nearest neighbours are listed, so longer bonds may be left out.", "A shallow level's depth isn't the hybrid's own, since the model takes its mass and permittivity from the study in r²SCAN.", "The remaining notes are on the crystal's structure and ground state.", "r²SCAN puts Cu's and Ag's filled d levels too high, so such a compound's gap is typically 0.6 to 1.1 eV too narrow, and can close."], "caution": "Some of these results are doubtful; see the notes after them.", "structure": {"cell": {"a": 19.151, "b": 3.855, "c": 6.842, "beta": 96.83}, "sites": [["Cu", "4i", 0.045, 0, 0.1596], ["Cu", "4i", 0.2906, 0, 0.5587], ["Hf", "4i", 0.3524, 0, 0.9525], ["Se", "4i", 0.0848, 0, 0.8328], ["Se", "4i", 0.2459, 0, 0.2153], ["Se", "4i", 0.4161, 0, 0.6451]], "relaxed_in": "r²SCAN", "starting_structure": "a calculated one, made by putting other elements into a structure from the Materials Project or the Crystallography Open Database and relaxing it with the learned potential PET-OMat"}, "values": {"host_band_gap_eV": 1.27, "stable_charges": [0, -1], "transition_levels": [{"charges": "0/-1", "above_valence_band_eV": 0.04, "below_conduction_band_eV": 1.23, "kind": "shallow acceptor"}]}, "ground_state": {"method": "r²SCAN", "program": "our DFT code", "energy_above_hull_meV_per_atom": 0, "magnetic_order": "none"}, "notes_on_the_results": {"notes": ["Charges from +1 to −1 were calculated, in a supercell of 48 atoms whose images lie 10.3 Å apart. There, at one mean-value k-point, away from Γ, VASP relaxed ten defect structures with PBEsol, and then, with r²SCAN, the best at each charge that the defect held. A relaxation stops, often at its first step in the second functional, once it is predicted to gain under 4 meV more in the first or 8 meV in the second, and that gain is counted. One that runs out of steps may have up to 50 meV left. The size correction (after Kumagai and Oba) uses a static permittivity of 10 to 22 by axis. Of three sites it is on the one that is lowest at a charge of −1, by 0.63 and 0.88 eV in PBEsol. Its other charges were started only there, and on another site its levels may differ.", "VASP then ran HSE06 on two of the defect's structures and on the perfect cell, with the atoms held. Those are the states that were stable in r²SCAN or might become so, and the hybrid hasn't tested any other charge. The valence-band top is the perfect cell's highest level, moved by r²SCAN's step from its k-point to the true top, and the gap of 1.3 eV is HSE06's by our DFT code. These values leave out spin–orbit coupling, which narrows the ground state's gap by 0.04 eV.", "As the Fermi level rises through the gap, the defect's charge goes from 0 to −1. (0/−1) is shallow: no deeper state of its hole was found, and a hydrogen-like model with a calculated band mass of 0.56 free-electron masses binds it by roughly 0.04 eV. No positive state was found to be stable in the gap.", "Counting from the valence-band top, the study from r²SCAN's energies, in the same gap, has (0/−1) shallow, about 0.04 eV from the valence-band top by a hydrogen-like model.", "At a charge of −1, it has 2 Hf at 2.00 Å and 2 Cu at 2.09 to 2.20 Å, where Se had 2 Cu at 2.45 to 2.49 Å and 2 Hf at 2.63 Å, and lies 0.7 Å off the site.", "In HSE06 some of the charge is in a band at a charge of 0, so that state is left out.", "These further numbers aren't settled. A state at a charge of 0 isn't counted, since some of the charge is in a band. If it is counted, then by HSE06's own states, at 0 and −1, (0/−1) lies 0.08 eV above the valence-band top. The energy of so spread a hole depends on the cell. At its one k-point, the perfect crystal's highest filled level lies 0.18 eV below the valence-band top, and the hole gains up to 0.13 eV by exchange with itself."], "on_the_method": {"known_error": "Only two deep acceptors' levels were checked, which were 0.06 and 0.13 eV deeper than measured."}}, "run_times": {"this_property": ["Our DFT code, r²SCAN single point (12 atoms, 36 k-points): 31 s on 4 vCPUs (Intel Xeon).", "Our DFT code, HSE06 single point with band energies (12 atoms, 64 k-points, bands at 3 k-points): 5.1 min on 16 vCPUs (Intel Xeon).", "Our DFT code, r²SCAN single point with band energies (12 atoms, 100 k-points, bands at 4 k-points): 23 s on 4 vCPUs (Intel Xeon).", "Our DFT code, r²SCAN DFPT Γ-point phonons, permittivity and Born charges with their ground state (12 atoms, 135 k-points, 600-point k-mesh for the density and further k-points of its own for the field's response): 11 min on 16 vCPUs (Intel Xeon).", "pydefect, finite-size charge corrections, 11 runs: 2 s each on 4 vCPUs, summing to 22 s.", "Its runs, timed or not, include those on the perfect crystal, and the semilocal search for the defect's structures."]}}